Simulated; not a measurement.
{"fragment": "RhO(CH2CHCHCH2)", "formula": "RhC4H6O", "face": "Rh(111)", "about": "Part of a network of reactions for the thermal atomic layer deposition of Rh on itself. The slab was cut from the crystal at rev-vdW-DF2's lattice (a = 3.811 Å), and is 6.6 Å thick, with its lowest 50% of atoms held. In rev-vdW-DF2's tests of this slab with Cl, CO and an adatom, a finer k-mesh than the energies' moved an energy of adsorption by up to 0.01 eV (0.6%), a wider cell (where the site was the same) by 0.04 eV (2.1%), and more held layers by 0.06 eV (3.0%), where the percentages are of those energies' mean size. The clean slab has no moment in rev-vdW-DF2, but r²SCAN+rVV10 has a magnetic state that is 3 meV an atom lower, which isn't used.", "method": "Plane-wave PAW DFT. rev-vdW-DF2 made the structures and vibrations, from starts that learned potentials proposed, and r²SCAN+rVV10, optB88-vdW and RPBE are single points on those structures. optB88-vdW is close kin to rev-vdW-DF2, so their agreement shows little, and RPBE has no dispersion, so it binds large fragments too weakly. A star marks what is adsorbed. Each fragment is alone in its cell on a clean face, where a film that grows is crowded and rough. Energies are electronic, with no zero-point energy unless they say so. The slab is Rh64, with its lowest 32 atoms held, in a cell of 1.01 nm² by 25 Å, with a dipole correction. Its k-mesh is 2×2 shifted for structures and 3×3 shifted for energies, which are extrapolated from a Gaussian smearing of 0.2 eV. Each energy had a search for lower electronic states. rev-vdW-DF2's also tested for a magnet, and the other methods have spin only where it found one. Free molecules and solids were relaxed in rev-vdW-DF2 too, in cells and meshes of their own, and each method has one cutoff for them and the slab. Atoms count as bonded within 1.22 times the sum of their covalent radii plus 0.1 Å, and hollows of different stacking aren't told apart. Wavenumbers are with the slab held still, so by the reduced mass the stretch of a bond to one of its atoms is too low, by up to about half where that atom is much the lighter.", "search": "The learned potential PET-MAD relaxed 112 starts, which were made by docking it at random sites. It then tried 96 changes to the lowest. Another learned potential relaxed 144 more starts. DFT relaxed 5 of the proposed structures.", "known_errors": ["Against 9 binding energies of H, O and small molecules on Ru, Rh and Ir, derived from measurements, the mean absolute error was 0.33 eV (29% of the mean size) in rev-vdW-DF2, 0.49 (43%) in r²SCAN+rVV10, 0.33 (29%) in optB88-vdW and 0.29 (25%) in RPBE. In rev-vdW-DF2, all of them were too strong. RPBE's error is mostly that of NH₃ and two alkanes, which it binds too weakly or not at all. In rev-vdW-DF2, 7 differences between them of over 0.2 eV (0.61 on average) were 25% off, and 100% had the right sign. So rev-vdW-DF2 missed our pass mark (0.2 eV and 25%, with differences under 50% off and 85% right in sign). Trends between faces are barely tested. No measured case had a halogen, a precursor or a large ligand, or was on Mo or a compound.", "In all 26 whole reactions that were checked against tabulated enthalpies (of metal halides, carbonyls and RuO₄), all four methods put the way from the gaseous precursor to the film too far uphill, by a mean 1.6 to 1.9 eV a molecule (47% to 57% of the mean size). Their spread doesn't show this error, and how it's shared among the steps is unknown.", "A random 75 early fragments were searched again, about three times as hard and from another seed. In rev-vdW-DF2 that found a state over 0.1 eV lower (3% of a mean formation energy) in 6 of them, by at most 0.8 eV. The larger ones among them had had about 50 to 65 starts on PET-MAD, where later ones have 112."], "first_starts_that_became_something_else_on_PET-MAD": {"Rh(CH2CHCHCH2)* + O*": 6, "RhO(CH2CHCHCH)* + H*": 1, "RhHO(CH2CHCCH2)*": 1}, "formation_energy_eV": {"reaction": "Rh(solid) + 4 CH4(g) + H2O(g) → RhO(CH2CHCHCH2)* + 6 H2(g)", "rev-vdW-DF2": 4.25, "r²SCAN+rVV10": 4.46, "optB88-vdW": 4.13, "RPBE": 6.02, "range": "1.89 eV, 40% of their mean size (0.33 eV without RPBE)", "signs": "agree"}, "in_rev-vdW-DF2": {"bonded": "Rh to 3 Rh; C to 1 Rh (×2); O to 2 Rh", "bonds_to_the_slab_Å": {"Rh1–Rh(s)": [2.58, 2.6, 2.69], "C2–Rh(s)": [2.19], "C5–Rh(s)": [2.17], "O12–Rh(s)": [2.0, 2.06]}, "own_bonds_Å": {"C2–C5": 1.43, "Rh1–C7": 2.14, "C5–C7": 1.47, "Rh1–C9": 2.11, "C7–C9": 1.41, "Rh1–O12": 1.98}, "bader_charge_e": -0.59, "bader_charges_e": {"Rh1": 0.37, "C2": -0.13, "C5": -0.06, "C7": -0.08, "C9": -0.12, "O12": -0.81}, "work_function_eV": {"clean": 5.43, "with_it": 4.56}, "d_band_centre_of_the_bonded_atoms_when_clean_eV": -1.77, "largest_move_of_a_slab_atom_Å": 0.24, "wavenumbers_cm-1": "65 68 87 93 160 183 266 281 339 382 407 418 455 473 496 681 720 825 835 854 906 931 1006 1154 1171 1203 1283 1372 1415 1464 2927 2966 2991 2993 3026 3075", "poses_and_their_eV_above_it_on_the_structures_mesh": [["Rh to 3 Rh; C to 1 Rh (×2); O to 2 Rh", 0.0], ["Rh to 3 Rh; C to 1 Rh; C to 2 Rh; O to 2 Rh", 0.03], ["Rh to 3 Rh; C to 1 Rh (×2); O to 3 Rh", 0.09], ["Rh to 3 Rh; C to 1 Rh (×2); O to 2 Rh", 0.1], ["Rh to 3 Rh; O to 3 Rh", 0.11]], "structure_Å": "Rh1 0.00 0.00 2.10; C2 0.59 4.01 2.13; H3 0.45 5.09 2.25; H4 1.59 3.66 2.42; C5 -0.51 3.14 2.38; H6 -1.50 3.60 2.50; C7 -0.33 1.87 3.09; H8 0.56 1.84 3.74; C9 -1.38 0.97 3.36; H10 -2.38 1.15 2.96; H11 -1.35 0.34 4.26; O12 1.06 -1.59 1.58; Rh(s) -1.52 0.83 0.04; Rh(s) -0.20 -1.56 0.02; Rh(s) 1.20 0.91 0.00; Rh(s) -0.16 3.21 0.24; Rh(s) 2.50 -1.47 0.12"}, "run_times": ["a search for a fragment's poses with the learned potential PET-MAD (76 atoms): 511 s on 16 vCPUs (AMD EPYC).", "relaxations with a learned potential, and not DFT (76 atoms): 23 s on one shared H100.", "rev-vdW-DF2 relaxation of a slab, 6 runs (64 to 76 atoms): 27 to 918 s each on 16 vCPUs (AMD EPYC, Intel Xeon).", "rev-vdW-DF2 single point on a slab, with a search for lower electronic states, 4 runs (64 to 76 atoms): 18 to 365 s each on 16 vCPUs (AMD EPYC, Intel Xeon).", "r²SCAN+rVV10 single point on a slab, with a search for lower electronic states, 2 runs (64 to 76 atoms): 101 to 138 s each on 16 vCPUs (AMD EPYC).", "optB88-vdW single point on a slab, with a search for lower electronic states, 2 runs (64 to 76 atoms): 40 to 50 s each on 16 vCPUs (AMD EPYC).", "RPBE single point on a slab, with a search for lower electronic states, 2 runs (64 to 76 atoms): 29 to 147 s each on 16 vCPUs (AMD EPYC, Intel Xeon).", "rev-vdW-DF2 force constants of an adsorbate by finite differences in the DFT code, 2 runs (76 atoms): 741 to 1,736 s each on 16 vCPUs (Intel Xeon)."]}